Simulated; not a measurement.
{"formula": "C19H3Cl9N2S2", "space_group": "P-1", "property": "electric field gradients and quadrupole couplings", "method": {"name": "r²SCAN+rVV10", "program": "dft", "known_error": "In our tests on 74 crystals, 83 quadrupole couplings of various elements lay typically 10% from the measured ones, and within 25% four times in five, though small ones can be far off."}, "notes": ["The gradients are for atoms at rest. Vzz is the tensor's principal value of largest size. A coupling is the size of eQVzz/h, for the isotope's tabulated quadrupole moment Q (Stone, IAEA, INDC(NDS)-0833, 2021). A site's number counts its element's sites in the structure's order.", "Our tests had no ²H, and no ¹⁴N in a molecule. Where water or a CH₃, NH₃ or NH₄ group turns, a measured coupling is an average, and can be far smaller."], "caution": "Some of these results are doubtful; see the notes after them.", "values": {"sites": {"C1": {"Vzz_1e21_V_per_m2": -2.66, "asymmetry": 0.06}, "C2": {"Vzz_1e21_V_per_m2": 1.36, "asymmetry": 0.21}, "C3": {"Vzz_1e21_V_per_m2": 2.32, "asymmetry": 0.97}, "C4": {"Vzz_1e21_V_per_m2": 2.62, "asymmetry": 0.79}, "C5": {"Vzz_1e21_V_per_m2": 2.73, "asymmetry": 0.69}, "C6": {"Vzz_1e21_V_per_m2": -1.25, "asymmetry": 0.53}, "C7": {"Vzz_1e21_V_per_m2": 2.27, "asymmetry": 0.92}, "C8": {"Vzz_1e21_V_per_m2": 1.56, "asymmetry": 0.51}, "C9": {"Vzz_1e21_V_per_m2": -2.31, "asymmetry": 0.95}, "C10": {"Vzz_1e21_V_per_m2": 2.33, "asymmetry": 0.88}, "C11": {"Vzz_1e21_V_per_m2": -2.41, "asymmetry": 0.78}, "C12": {"Vzz_1e21_V_per_m2": 1.92, "asymmetry": 0.05}, "C13": {"Vzz_1e21_V_per_m2": -2.66, "asymmetry": 0.68}, "C14": {"Vzz_1e21_V_per_m2": -1.87, "asymmetry": 0.18}, "C15": {"Vzz_1e21_V_per_m2": 2.6, "asymmetry": 0.85}, "C16": {"Vzz_1e21_V_per_m2": 1.54, "asymmetry": 0.58}, "C17": {"Vzz_1e21_V_per_m2": 1.44, "asymmetry": 0.47}, "C18": {"Vzz_1e21_V_per_m2": 1.98, "asymmetry": 0.45}, "C19": {"Vzz_1e21_V_per_m2": 1.54, "asymmetry": 0.5}, "H1": {"Vzz_1e21_V_per_m2": 2.76, "asymmetry": 0.04, "isotope": "2H", "quadrupole_coupling_size_MHz": 0.191, "highest_NQR_line_MHz": 0.145}, "H2": {"Vzz_1e21_V_per_m2": 2.77, "asymmetry": 0.04, "isotope": "2H", "quadrupole_coupling_size_MHz": 0.192, "highest_NQR_line_MHz": 0.146}, "H3": {"Vzz_1e21_V_per_m2": 2.81, "asymmetry": 0.03, "isotope": "2H", "quadrupole_coupling_size_MHz": 0.194, "highest_NQR_line_MHz": 0.147}, "N1": {"Vzz_1e21_V_per_m2": -8.9, "asymmetry": 0.42, "isotope": "14N", "quadrupole_coupling_size_MHz": 4.4, "highest_NQR_line_MHz": 3.76}, "N2": {"Vzz_1e21_V_per_m2": -8.72, "asymmetry": 0.59, "isotope": "14N", "quadrupole_coupling_size_MHz": 4.31, "highest_NQR_line_MHz": 3.87}, "S1": {"Vzz_1e21_V_per_m2": 15.4, "asymmetry": 0.64, "isotope": "33S", "quadrupole_coupling_size_MHz": 25.8, "highest_NQR_line_MHz": 13.7}, "S2": {"Vzz_1e21_V_per_m2": -25.4, "asymmetry": 0.78, "isotope": "33S", "quadrupole_coupling_size_MHz": 42.6, "highest_NQR_line_MHz": 23.4}, "Cl1": {"Vzz_1e21_V_per_m2": 37.7, "asymmetry": 0.29, "Vzz_axis": "towards a neighbouring C", "isotope": "35Cl", "quadrupole_coupling_size_MHz": 74.4, "highest_NQR_line_MHz": 37.7}, "Cl2": {"Vzz_1e21_V_per_m2": 37.3, "asymmetry": 0.27, "Vzz_axis": "towards a neighbouring C", "isotope": "35Cl", "quadrupole_coupling_size_MHz": 73.7, "highest_NQR_line_MHz": 37.3}, "Cl3": {"Vzz_1e21_V_per_m2": 37.0, "asymmetry": 0.19, "Vzz_axis": "towards a neighbouring C", "isotope": "35Cl", "quadrupole_coupling_size_MHz": 73.1, "highest_NQR_line_MHz": 36.8}, "Cl4": {"Vzz_1e21_V_per_m2": 38.0, "asymmetry": 0.25, "Vzz_axis": "towards a neighbouring C", "isotope": "35Cl", "quadrupole_coupling_size_MHz": 75.1, "highest_NQR_line_MHz": 37.9}, "Cl5": {"Vzz_1e21_V_per_m2": 37.4, "asymmetry": 0.13, "Vzz_axis": "towards a neighbouring C", "isotope": "35Cl", "quadrupole_coupling_size_MHz": 73.8, "highest_NQR_line_MHz": 37.0}, "Cl6": {"Vzz_1e21_V_per_m2": 37.6, "asymmetry": 0.19, "Vzz_axis": "towards a neighbouring C", "isotope": "35Cl", "quadrupole_coupling_size_MHz": 74.3, "highest_NQR_line_MHz": 37.4}, "Cl7": {"Vzz_1e21_V_per_m2": 37.8, "asymmetry": 0.2, "Vzz_axis": "towards a neighbouring C", "isotope": "35Cl", "quadrupole_coupling_size_MHz": 74.7, "highest_NQR_line_MHz": 37.6}, "Cl8": {"Vzz_1e21_V_per_m2": 37.2, "asymmetry": 0.25, "Vzz_axis": "towards a neighbouring C", "isotope": "35Cl", "quadrupole_coupling_size_MHz": 73.4, "highest_NQR_line_MHz": 37.1}, "Cl9": {"Vzz_1e21_V_per_m2": 37.6, "asymmetry": 0.18, "Vzz_axis": "towards a neighbouring C", "isotope": "35Cl", "quadrupole_coupling_size_MHz": 74.2, "highest_NQR_line_MHz": 37.3}}}, "structure": {"cell": {"a": 8.229, "b": 11.132, "c": 11.815, "alpha": 87.88, "beta": 78.17, "gamma": 84.91}, "sites": [["C", "2i", 0.0078, 0.0352, 0.1564], ["C", "2i", 0.1193, 0.8866, 0.8903], ["C", "2i", 0.2069, 0.4581, 0.5375], ["C", "2i", 0.2215, 0.6888, 0.5125], ["C", "2i", 0.2388, 0.4443, 0.976], ["C", "2i", 0.2448, 0.9319, 0.215], ["C", "2i", 0.27, 0.3456, 0.4922], ["C", "2i", 0.2652, 0.566, 0.4803], ["C", "2i", 0.2859, 0.7822, 0.4401], ["C", "2i", 0.2924, 0.5586, 0.9836], ["C", "2i", 0.3063, 0.3724, 0.88], ["C", "2i", 0.3808, 0.5487, 0.3753], ["C", "2i", 0.3853, 0.333, 0.3849], ["C", "2i", 0.398, 0.7609, 0.3322], ["C", "2i", 0.4056, 0.6064, 0.891], ["C", "2i", 0.4306, 0.4358, 0.321], ["C", "2i", 0.431, 0.415, 0.7938], ["C", "2i", 0.4571, 0.6427, 0.3052], ["C", "2i", 0.4636, 0.539, 0.7914], ["H", "2i", 0.0716, 0.8553, 0.9785], ["H", "2i", 0.1617, 0.8072, 0.8372], ["H", "2i", 0.2262, 0.9382, 0.8889], ["N", "2i", 0.0219, 0.0677, 0.7908], ["N", "2i", 0.1124, 0.8723, 0.2419], ["S", "2i", 0.2126, 0.0695, 0.146], ["S", "2i", 0.4451, 0.8824, 0.2334], ["Cl", "2i", 0.0604, 0.4585, 0.6637], ["Cl", "2i", 0.0855, 0.7293, 0.6387], ["Cl", "2i", 0.0944, 0.3898, 0.0872], ["Cl", "2i", 0.2061, 0.2182, 0.5673], ["Cl", "2i", 0.2174, 0.2424, 0.8645], ["Cl", "2i", 0.2146, 0.6431, 0.1036], ["Cl", "2i", 0.2295, 0.9284, 0.4818], ["Cl", "2i", 0.4719, 0.191, 0.3473], ["Cl", "2i", 0.4856, 0.7389, 0.9123]], "relaxed_in": "r²SCAN+rVV10", "starting_structure": "a measured one from the Crystallography Open Database"}, "ground_state": {"method": "r²SCAN+rVV10", "program": "dft", "energy_above_hull_meV_per_atom": 239, "magnetic_order": "none"}, "notes_on_the_results": {"notes": ["By Löwdin's projections, Cl1's p orbital along the axis of Vzz holds 1.24 electrons, and the two across it 1.92 each on average; Cl4's p orbital along the axis of Vzz holds 1.23 electrons, and the two across it 1.92 each on average; Cl7's p orbital along the axis of Vzz holds 1.24 electrons, and the two across it 1.92 each on average. These counts move charge from anions to cations, so they compare only between sites with like neighbours, and to about 0.03 electron. In our tests such counts followed large changes of a gradient, but not always those of about 10%.", "Where the asymmetry is near 1, Vzz's sign and axis say little.", "The remaining notes are on the crystal's structure and ground state.", "In our tests on crystals of molecules, so narrow a gap in r²SCAN+rVV10 was typically 25 to 40% narrower than HSE06's, which may itself be too narrow."]}, "run_times": {"this_property": ["r²SCAN+rVV10 single point with electric field gradients (70 atoms, 40 k-points): 67 s on 16 vCPUs (Intel Xeon).", "r²SCAN+rVV10 single point (70 atoms, 40 k-points): 2.0 min on 16 vCPUs (Intel Xeon).", "Together these used 49 vCPU-minutes."]}}